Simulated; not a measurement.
{"formula": "Ca2As", "space_group": "Cmcm", "property": "relaxed structure and formation energy", "method": {"name": "r²SCAN+rVV10", "program": "dft", "known_error": "On compounds with a large volume per atom in our tests, it missed measured formation enthalpies by 0.06 eV per atom and volumes by 1.7% on average. Its competing phases and elements may have used any of our builds. Put on one zero, their energies agreed within 0.13 meV per atom in nine of ten, but about one magnetic run in fifty ended in another state."}, "notes": ["A learned potential took the relaxation's first steps, and DFT finished it. No distortion of lower symmetry was looked for, except any that an order of spins or orbitals brings, so the crystal may be unstable against one.", "The hull is built from a list of measured and predicted phases of these elements, in the same method. Most of those were relaxed by a learned potential and then loosely by DFT, which in a few left the potential's cell as it was.", "A label such as Ca1 counts that element's sites, in the structure's order.", "The formation energy is relative to fcc Ca and grey As.", "Its gap is called direct or indirect in the zone of the magnetic cell, which is twice as large as the crystal's primitive cell and folds its bands.", "r²SCAN+rVV10 can choose the wrong magnetic order, or give one to a crystal that really has none."], "caution": "Some of these results are doubtful; see the notes after them.", "structure": {"cell": {"a": 4.168, "b": 12.44, "c": 6.516}, "sites": [["Ca", "4a", 0, 0, 0], ["Ca", "4c", 0, 0.2845, 0.25], ["As", "4c", 0, 0.6175, 0.25]], "relaxed_in": "r²SCAN+rVV10", "before_relaxation": {"source": "a calculated one from the Alexandria database", "space_group": "Cmcm", "cell": {"a": 4.198, "b": 12.472, "c": 6.638}, "sites": [["Ca", "4a", 0, 0, 0], ["Ca", "4c", 0, 0.2825, 0.25], ["As", "4c", 0, 0.6153, 0.25]]}}, "values": {"formation_energy_eV_per_atom": -1.094, "energy_above_hull_meV_per_atom": 84, "cohesive_energy_eV_per_atom": 3.59, "band_gap_eV": 0.5, "gap_is_direct": false, "least_direct_gap_eV": 0.61, "density_g_per_cm3": 3.05, "volume_Å3_per_atom": 28.15, "magnetic_order": "antiferromagnetic", "kind_of_order_is_decided_in_this_method": true, "net_moment_μB_per_formula_unit": 0.0, "dimensions_of_bonding": 3, "is_polar": false, "nearest_neighbours_Å": {"Ca–As": 2.94}, "neighbours": {"Ca1": "4 As at 3.02 Å [CaAs₄ square]", "Ca2": "4 As (2 at 2.94 and 2 at 3.48 Å, the nearest two 90° apart) [CaAs₄, with angles of 90, 104 and 139°; 1 more As at 4.14 Å]", "As": "8 Ca (2 at 2.94, 4 at 3.02 and 2 at 3.48 Å)"}, "shortest_distances_of_other_pairs_Å": {"Ca–Ca": 3.26}, "lowest_mixture_of_other_formulas": [{"formula": "Ca5As3", "space_group": "P6_3/mcm", "share_of_atoms": 0.889, "formation_energy_eV_per_atom": -1.325, "structure_is_from": "the Materials Project"}, {"formula": "Ca", "share_of_atoms": 0.111}], "energy_above_that_mixture_meV_per_atom": 84}, "notes_on_the_results": {"notes": ["Through its 4 As, each Ca shares edges with 6 Ca, and corners with 16 Ca (Ca–As–Ca 70 to 146°).", "The strongest bonds, judged by their lengths, form a three-dimensional network, which would be layers without the Ca–As bonds of 3.48 Å or more.", "Another structure of this formula, one from the Materials Project in space group I4/mmm, lies 37 meV per atom below the crystal. That structure has a formation energy of −1.130 eV per atom and 27.0 Å³ per atom, and is listed with 6 atoms in its primitive cell. On its own mesh of k-points, that structure's gap is zero in r²SCAN+rVV10. The Materials Project or the COD lists a sample in that space group.", "In r²SCAN+rVV10, a gap as narrow as this crystal's is often half the real one, or less."]}, "run_times": {"relaxation_and_ground_state": ["The learned potential PET-MAD, first guess at the structure, which DFT may not use (6 atoms): 14 s on 4 vCPUs (AMD EPYC).", "r²SCAN+rVV10 single point, 7 runs (6 atoms): from 6 s (192 k-points, light settings) to 22 s (540 k-points) on 4 vCPUs (Intel Xeon), summing to 96 s.", "r²SCAN+rVV10 single point, 7 runs (spin-polarised): from 8 s (6 atoms, 576 k-points) to 24 s (12 atoms, 288 k-points) on 16 vCPUs, summing to 92 s.", "r²SCAN+rVV10 relaxation, 3 runs: from 9 s (6 atoms, 216 k-points, 5 steps) to 51 s (12 atoms, 288 k-points, spin-polarised, 4 steps) on 16 vCPUs (Intel Xeon), summing to 75 s.", "r²SCAN+rVV10 single point with band energies, 2 runs (12 atoms, 288 k-points, spin-polarised): 15 s (bands at 19 k-points) and 38 s (bands at 124 k-points) on 16 vCPUs.", "Together these used 66 vCPU-minutes."]}}